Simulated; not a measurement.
{"formula": "Li4MgPt2Zn", "space_group": "P-4m2", "property": "optical response and colour of a metal", "method": {"name": "r²SCAN", "program": "dft", "known_error": "In our tests on 21 metals, its reflectance near 633 nm missed the measured one by 4 percentage points in the median, but by 19 to 28 in copper, TiN and AuAl₂, and in an earlier test by 38 in VN."}, "notes": ["The spectrum is that of independent particles, without local fields or spin–orbit coupling. The free electrons' damping isn't calculated, but taken as 0.1 eV. The transitions between bands are smeared by 0.1 eV, and their lifetimes, which would smooth peaks and dips, are left out.", "A reflectance is a flat surface's at normal incidence, and the colour is that of its mirror reflection in daylight. They and ε are means over polarisations. The film is free-standing and has that mean ε, and the sunlight is AM1.5G. The sphere is far smaller than the wavelength, and a value for a range is a mean over photon energy.", "The lowest plasmon is taken as the first energy at which ε₁ rises through zero with an ε₂ under 2, or under 5 if that zero is sharp. The strongest peak of energy loss can lie far higher."], "values": {"unscreened_plasma_energy_of_free_electrons_eV": 5.27, "least_unscreened_plasma_energy_over_polarisations_eV": 5.01, "polarisation_of_plasmon_and_onset": "none, as they are those of the mean ε", "lowest_plasmon_eV": 7.02, "interband_onset_eV": null, "reflectance_percent": {"450 nm": 57, "550 nm": 72, "633 nm": 72, "650 nm": 73}, "permittivity_at_633_nm": {"ε1": -14, "ε2": 12}, "interband_ε2": {"0.5 eV": 73, "0.75 eV": 36, "1 eV": 42, "1.25 eV": 37, "1.5 eV": 21, "2 eV": 12, "3 eV": 7.5, "5 eV": 3.2}, "plasmonic_quality_−ε1/ε2_at_633_nm": 1.1, "colour_CIELAB": {"L*": 87, "a*": -2, "b*": 11, "C*": 11}, "sunlight_absorbed_by_an_opaque_piece_percent": 28, "daylight_through_a_10_nm_film_percent": 35, "width_of_hyperbolic_range_eV": 0.0, "absorption_of_a_small_sphere_in_water_um2_per_um3": {"400 to 700 nm": 25, "700 to 1350 nm": 3.4}, "mean_interband_ε2_from_800_to_2500_nm": 38}, "structure": {"cell": {"a": 4.282, "c": 6.262}, "sites": [["Li", "1a", 0, 0, 0], ["Li", "1c", 0.5, 0.5, 0.5], ["Li", "2g", 0, 0.5, 0.2706], ["Mg", "1b", 0.5, 0.5, 0], ["Pt", "2g", 0, 0.5, 0.7377], ["Zn", "1d", 0, 0, 0.5]], "relaxed_in": "r²SCAN", "starting_structure": "a calculated one from the Open Quantum Materials Database"}, "ground_state": {"method": "r²SCAN", "program": "dft", "energy_above_hull_meV_per_atom": 5, "magnetic_order": "none"}, "notes_on_the_results": {"notes": ["The free electrons' plasma energy is 5.27 eV (5.4 across c and 5.0 along c). With the transitions between bands, the lowest plasmon lies at 7.02 eV, where the mean ε₁ rises through zero and ε₂, with the free electrons' part, is 1.6. By axis, the lowest plasmons are: 6.82 eV across c and 7.13 eV along c.", "The mean ε₂ of the transitions between bands is already over 1 at 0.3 eV, the lowest energy that is looked at, so no onset is given. A clear window, in which it stays under 1 just above the plasmon, is looked for only where the plasmon lies under 5 eV.", "At 633 nm, depending on the polarisation, it reflects 74% across c and 69% along c, a contrast of 5 points.", "The absorption of a small sphere of it in water has no strong, clear peak between 0.5 and 5 eV, but rises to 142 μm² per μm³ by 5 eV. The sphere's plasmon needs ε₁ near −3.5 and a small ε₂.", "From 6.83 eV to 7.13 eV, ε₁ is negative for one polarisation and positive for another. But to count as hyperbolic it has to be larger in size than ε₂ in both, and no such range is 0.05 eV wide. Within that stretch it comes nearest at 6.88 eV, where ε is 0.08 + 1.5i across c and −0.25 + 1.5i along c."]}, "run_times": {"this_property": ["r²SCAN single point with independent-particle optics (8 atoms, 490 k-points, 245-point k-mesh for the optics, 85 bands, k·p interpolation between the k-points): 48 s on 4 vCPUs (Intel Xeon)."]}}